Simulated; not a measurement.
{"formula": "ZnHfN2", "space_group": "P3m1", "property": "large polarons", "method": {"name": "r²SCAN, by Fröhlich's model and Feynman's solution of it, from the band masses, the Born charges and the vibrations at Γ", "program": "dft", "known_error": "In our tests on six simple semiconductors and halides, the electrons' coupling lay within 20% of the value that follows from measurements in five (listed by Devreese, arXiv:cond-mat/0004497) and was half of it in CuCl (whose measured phonon we took from memory), and holes, edges of d or f bands and compounds of Pb, Bi or Po weren't tested."}, "notes": ["Spin–orbit coupling is left out. Where an edge is made of the levels of Hf, other than s levels, it can change that carrier's mass severalfold, and the other values change with the mass.", "Masses are in electron masses, at the polar phonons' energy from each band edge, and α is the Fröhlich coupling. The model leaves out short-range forces, which can trap a carrier whatever its α.", "Here k is in the reciprocal vectors of the cell that is given.", "The remaining notes are on the crystal's structure and ground state.", "The gap in r²SCAN is typically 20 to 30% too narrow, by our tests."], "caution": "The crystal's structure or ground state is in some doubt; see the notes after the results.", "structure": {"cell": {"a": 3.246, "c": 5.281}, "sites": [["Zn", "1a", 0, 0, 0], ["Hf", "1b", "1/3", "2/3", 0.4493], ["N", "1a", 0, 0, 0.6345], ["N", "1c", "2/3", "1/3", 0.1946]], "relaxed_in": "r²SCAN", "starting_structure": "a calculated one from the Materials Project"}, "values": {"electron_frohlich_coupling": 1.57, "electron_polaron_binding_meV": 117, "electron_polaron_mass_m_e": 1.6, "hole_frohlich_coupling": 1.1, "hole_polaron_binding_meV": 81, "hole_polaron_mass_m_e": 0.74, "mean_longitudinal_polar_phonon_meV": 73}, "ground_state": {"method": "r²SCAN", "program": "dft", "energy_above_hull_meV_per_atom": 0, "magnetic_order": "none"}, "notes_on_the_results": {"notes": ["ε∞ is 7.47 and ε₀ is 33.9, and 1/ε∞ − 1/ε₀, as a mean over directions, is 0.102. The longitudinal polar modes that screen most lie between 59 and 90 meV.", "Electrons, at a point near k = (0, 0.38, 0.38): the conductivity mass is 1.1, and α uses ⟨√m⟩² = 1.3. Summed over the polar modes, α is 1.57, and with a mean phonon of 73 meV the length √(ħ/2mω) is 6.4 Å. The polaron is bound by 117 meV, and its mass is 1.6. With the band's anisotropy, the coupling adds to the polaron's mass, to first order, as α = 2.22 would in a round band. By direction and band, the masses run from about 0.37 to 4.1 or more, so one mass stands for them only roughly. At 0.52 Å⁻¹ from this edge the band is still within 0.04 eV of it, where even the heaviest fitted mass would put it 0.25 eV away. So the band is flatter along that way than the model takes it to be, or has another valley there, and these carriers' values are rough.", "Holes, at Γ: the conductivity mass is 0.60, and α uses ⟨√m⟩² = 0.62, over 2 bands. Summed over the polar modes, α is 1.10, and with a mean phonon of 73 meV the length √(ħ/2mω) is 9.2 Å. The polaron is bound by 80.8 meV, and its mass is 0.74. With the band's anisotropy, the coupling adds to the polaron's mass, to first order, as α = 1.23 would in a round band. By direction and band, the masses run from about 0.21 to 2.0 or more, so one mass stands for them only roughly.", "Each band within 0.12 eV of an edge is calculated out to 0.4 Å⁻¹ from it, and interpolated smoothly between the calculated directions. The conductivity mass is from the carriers' mean squared speed in those bands, by Boltzmann's weights. Their kT is set to two fifths of the phonons' energy, so that a parabolic band's current would be carried at that energy.", "For the coupling and the range of masses, a band is taken as a parabola in each direction, which understates α and the polaron's mass where it flattens further out. Where it doesn't reach the phonons' energy, the parabola is fitted where it comes nearest to that, and is rough. In the coupling, a split-off band counts by its Boltzmann factor at 300 K, or is left out if it's over 0.04 eV away and flat in some direction. A polaron's mass is the conductivity mass times the factor that Feynman's whole solution gives for the ellipsoid that best fits its band.", "The remaining notes are on the crystal's structure and ground state.", "Learned potentials relaxed some other structures of this formula and put them higher, and DFT didn't calculate them, so one may still be lower."]}, "run_times": {"this_property": ["r²SCAN DFPT Γ-point phonons, permittivity and Born charges with their ground state (4 atoms, 375 k-points, 1,080-point k-mesh for the field's response in a reduced basis): 5.8 min on 4 vCPUs (Intel Xeon).", "r²SCAN single point with band energies, 3 runs (4 atoms, 240 k-points): from 3 s (bands at 1 k-point) to 8 s (bands at 197 k-points) on 4 vCPUs, summing to 16 s.", "Together these used 24 vCPU-minutes."]}}